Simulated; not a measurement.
{"formula": "Ba3U2VO9", "space_group": "P-3m1", "property": "altermagnetism and spin splitting", "method": {"name": "r²SCAN+U (U = 1 eV on uranium and 1 eV on V)", "program": "dft", "known_error": "Its classing of a given order agreed with a second analysis for all 137 antiferromagnets in our tests, so it is as sure as the calculated order and structure."}, "notes": ["The values leave out spin–orbit coupling.", "The remaining notes are on the crystal's structure and ground state.", "The moments on uranium are the spins alone, without the orbital moment, which opposes the spin and is usually as large or larger. The real moments on uranium, and their order, may be quite different, or they may vanish.", "In our tests on oxides, the gap in r²SCAN with a U missed measured ones by 0.5 eV on average, and was about as often too wide as too narrow.", "With spin–orbit coupling a gap in r²SCAN+U is usually too narrow, so it needn't be nearer the real one than the gap without.", "r²SCAN+U can choose the wrong magnetic order, or give one to a crystal that really has none."], "values": {"is_altermagnet": false, "largest_spin_moment_within_a_sphere_μB": 2.09}, "structure": {"cell": {"a": 6.039, "c": 7.461}, "sites": [["Ba", "1a", 0, 0, 0], ["Ba", "2d", "1/3", "2/3", 0.3484], ["U", "2d", "1/3", "2/3", 0.8214], ["V", "1b", 0, 0, 0.5], ["O", "3e", 0.5, 0, 0], ["O", "6i", 0.1659, 0.8341, 0.6649]], "relaxed_in": "r²SCAN+U (U = 1 eV on uranium and 1 eV on V)", "starting_structure": "a calculated one from the Alexandria database"}, "ground_state": {"method": "r²SCAN+U", "program": "dft", "energy_above_hull_meV_per_atom": 7, "magnetic_order": "antiferromagnetic"}, "notes_on_the_results": {"notes": ["In the calculated order, spins are parallel out to 4.23 Å, and opposed in all of the U–U pairs at 4.39 Å and in none at 5.93 Å. The real crystal's pattern can be another.", "It isn't an altermagnet, since a translation takes one spin's atoms to the other's, which makes the two spins' bands the same at every k-point. None of the orders that were searched is one."]}}